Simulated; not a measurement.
{"formula": "MnSn2F6", "space_group": "P-3m1", "property": "magnetic ground state among collinear orders", "method": {"name": "r²SCAN+U+rVV10 (U = 1.7 eV on Mn)", "program": "dft", "known_error": "On oxides and halides with a U in our tests, it told rightly whether a magnet has a net moment or is an antiferromagnet in 158 of 184, missed measured ordered moments by 0.3 μB on average, and gave an order to 10 of 11 that really have none. Its competing phases and elements may have used any of our builds. Put on one zero, their energies agreed within 0.13 meV per atom in nine of ten, but about one magnetic run in fifty ended in another state."}, "notes": ["The moments are spins alone, and a site's is that within a sphere whose radius is about 0.4 of its atom's shortest bond.", "The values with spin–orbit coupling rest on a further run, with no atom moved and the spins started along c. All the others leave it out.", "In our tests on five chlorides and bromides, the gap in r²SCAN with a U was up to 1.5 eV too narrow. We have tested no fluoride, whose gap may be several eV too narrow."], "caution": "Some of these results are doubtful; see the notes after them.", "values": {"magnetic_order": "ferromagnetic", "kind_of_order_is_decided_in_this_method": false, "net_moment_μB_per_formula_unit": 5.0, "magnetisation_T": 0.43, "site_moments_μB": {"Mn": 4.28}, "with_spin_orbit": {"sizes_of_spin_moments_μB": {"Mn": 4.28}, "net_spin_moment_μB_per_formula_unit": 5.0}, "without_it_on_the_same_k_points": {"sizes_of_spin_moments_μB": {"Mn": 4.28}, "net_spin_moment_μB_per_formula_unit": 5.0}, "list_of_orders": [{"order": "spins opposed in all of the Mn–Mn pairs at 4.38 Å and 2/3 at 5.98 Å", "energy_meV_per_magnetic_atom": -0.2}, {"order": "parallel spins", "energy_meV_per_magnetic_atom": 0}, {"order": "spins opposed in none of the Mn–Mn pairs at 4.38 Å and 2/3 at 5.98 Å", "energy_meV_per_magnetic_atom": 0.2}, {"order": "spins opposed in all of the Mn–Mn pairs at 4.38 Å and none at 5.98 Å", "energy_meV_per_magnetic_atom": 0.2}]}, "structure": {"cell": {"a": 5.978, "c": 4.382}, "sites": [["Mn", "1a", 0, 0, 0], ["Sn", "2d", "1/3", "2/3", 0.4422], ["F", "6i", 0.1757, 0.8243, 0.7478]], "relaxed_in": "r²SCAN+U+rVV10 (U = 1.7 eV on Mn)", "starting_structure": "a calculated one from the Alexandria database"}, "ground_state": {"method": "r²SCAN+U+rVV10", "program": "dft", "energy_above_hull_meV_per_atom": 75}, "notes_on_the_results": {"notes": ["By their coarse meshes of k-points, the list's energies can be several meV off.", "The lowest orders that were compared lie within 1 meV per magnetic atom of each other, so in this method the crystal would order only below about 10 K, if at all, unless other pairs of spins couple more strongly.", "The magnetic order is undecided, since the lowest states are too close to rank with confidence. One of them has opposed spins and no net moment, and the values are for another.", "No state is clearly lower than this one, of those found from four collinear starts. The list's distances and energies, per Mn, are from rougher runs with fewer k-points, on the structure relaxed from parallel spins. With the full k-points, and relaxed only where that promised a gain, the best other state lies 0.2 meV per Mn lower. That is so slight that parallel spins are shown by convention. The gap depends on the order: in r²SCAN+U+rVV10 and on the same k-points, another state, with opposed spins and no net moment, has a gap that is 0.22 eV wider."]}}